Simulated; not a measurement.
{"material": "amorphous SiO₂/largely crystalline HfO₂ with an oxide layer of 50% In and 50% Li, at 3.6×10¹⁴ cations/cm²", "family": "thinner and thicker dipole layers between amorphous silica and largely crystalline hafnia", "design": {"dopant": "Li", "codopant": "In", "share": 50, "cations": 4}, "added_cations_1e14_per_cm2": {"In": 1.81, "Li": 1.81}, "method": "Learned potentials made this structure. NEP89 quenched the two films, and PET-MAD relaxed them, and then, with every mass set to 25 u, melted the middle of the stack at 5000 K, held it at 3200 K for 4.5 ps, cooled it to 1400 K in 9 ps and then to 100 K, and relaxed it. r²SCAN at 500 eV (PAW, Γ point, dipole correction) then relaxed it for up to 12 steps, towards 0.12 eV/Å. Atoms tagged 0 stayed where the potentials put them, and those tagged 2 moved as one body. The undoped stacks' and crystalline oxides' values were calculated beforehand in the DFT code, with the same PAW files. A threshold shift is the vacuum step of a blank, which is the same stack with a layer of HfO₂, less this stack's. The blank's layer has as many cations as this one. What HSE06 adds to the blank is taken from a blank with eight. No cell was tested for whether bonds still join the silica to the hafnia.", "check_against_measurements": "At this dose the method failed its check. With La, Al and Y, mean shifts from the blank were 0.165 V off, where predicting no shift gives 0.166, though the three came out in the measured order. From the stack with no layer, which wasn't the check's zero, they were 0.05 V off. The measured values were interpolated or scaled from other doses, and the other elements and quantities are unchecked at this one. No measured shift was compared for In. No measured shift was compared for Li.", "limits": "There is no silicon channel, gate metal or fixed charge, and the layer was put at the interface by hand. The potentials have no explicit long-range electrostatics. PET-MAD's energies favour large dipoles more than r²SCAN's do, so it probably exaggerates differences between layers. The slab's free faces can set its gap. The melt's height is fixed by an assumed volume for each oxide, which the added thickness mostly repeats.", "note": "This is one small glass. Its step scatters from glass to glass by 0.6 to 1.2 V, depending on the layer, so only the mean of many is a prediction. A state's shares are as the DFT code divides it among the atoms, and another division would give other shares.", "zero_of_the_shifts": "The blank only adds HfO₂ to HfO₂, which should shift nothing, yet its vacuum step lies 0.21 ± 0.05 V from that of the stack with no layer, for an unknown cause. So the zero of these shifts is unsure by about that much, and those from the blank were mostly more negative than the measured ones.", "threshold_shift_of_all_cells_V": {"mean": -0.477, "standard_error": 0.083, "cells": 128, "mean_from_the_stack_with_no_layer": -0.264}, "r2SCAN": {"vacuum_step_hafnia_less_silica_eV": -1.084, "slab_gap_eV": 4.433, "highest_filled_state_shares": {"O": 0.95, "Si": 0.0, "Hf": 0.05, "In": 0.0, "Li": 0.0}, "lowest_empty_state_shares": {"O": 0.58, "Si": 0.1, "Hf": 0.13, "In": 0.17, "Li": 0.02}, "threshold_shift_V": -0.363, "largest_force_left_eV_per_angstrom": 0.054, "dopants": {"In": {"effective_coordination_number": 4.48, "oxygen_bond_angstrom": 2.104, "share_of_its_oxygens_on_Si": 0.11, "share_of_its_oxygens_on_Hf": 0.89}, "Li": {"effective_coordination_number": 2.9, "oxygen_bond_angstrom": 1.943, "share_of_its_oxygens_on_Si": 0.17, "share_of_its_oxygens_on_Hf": 1.0}}, "Si_O_Si_bridges": 46, "oxygens_on_one_Si": 4, "O_O_bonds": 0}, "structure_from_the_learned_potentials": {"cell_angstrom": [10.5, 10.5, 27.0], "elements": "O Si O O O O Si O O O Si O O Si O O Si Si Si O O Si O O O Si Si O Si O O O Si O O Si Si O O Si O Si O Si O O O O Si Si O O Si O O Si O O Si O O O O O O O Si O O O Si O O O Hf O O O O O Hf O O Hf O O Hf O O O Hf O O O Hf O O O Hf O Hf O O O O O O O O O O O Hf O O Hf Hf Hf O O Hf O O Hf Hf Hf Hf Hf Hf Hf O O O Hf Hf Hf O O O O O O Hf O O O In O In Li Li O", "tags": "01001000101100110111010010110011010010011000100000010010000101110110111111221222111211221221211221211122211212222211212222212122211111112111121211111111", "positions_angstrom": [[7.891, 5.193, 6.17], [8.277, 1.941, 11.016], [6.822, 0.282, 7.899], [1.609, 0.13, 7.85], [1.93, 1.806, 10.087], [0.536, 1.276, 5.728], [8.693, 3.921, 6.834], [8.406, 7.182, 7.871], [3.228, 9.053, 11.866], [0.491, 7.145, 7.763], [8.638, 4.872, 9.911], [8.113, 1.746, 9.47], [2.058, 3.404, 5.22], [9.74, 7.282, 8.809], [9.79, 6.068, 9.913], [6.858, 8.585, 9.71], [4.563, 2.6, 8.108], [2.061, 8.359, 11.003], [2.788, 5.589, 11.513], [7.299, 5.764, 10.176], [5.439, 8.671, 7.603], [10.101, 10.157, 10.288], [3.94, 5.146, 5.081], [1.858, 6.798, 5.49], [2.953, 5.536, 9.884], [4.308, 0.776, 5.779], [6.403, 7.143, 10.386], [0.89, 9.498, 11.049], [6.03, 9.64, 8.753], [7.02, 7.79, 5.697], [5.181, 10.378, 12.747], [4.099, 1.845, 11.718], [7.302, 1.797, 8.165], [9.615, 8.783, 9.502], [4.41, 7.724, 5.335], [0.564, 7.515, 6.167], [5.393, 0.845, 11.45], [9.622, 7.086, 5.539], [4.414, 2.258, 5.031], [3.082, 2.703, 10.774], [8.669, 6.0, 16.17], [1.221, 1.483, 8.652], [6.127, 2.892, 8.206], [3.434, 6.524, 5.817], [6.221, 5.447, 14.289], [3.928, 3.719, 7.154], [5.436, 10.142, 5.422], [4.317, 1.161, 7.371], [8.194, 6.815, 6.29], [3.628, 3.622, 5.565], [8.135, 2.38, 6.881], [1.731, 6.876, 11.662], [0.884, 2.815, 6.149], [3.536, 6.479, 7.427], [8.253, 3.502, 16.568], [1.424, 10.497, 6.228], [8.848, 4.271, 8.394], [2.868, 0.084, 5.492], [5.616, 8.594, 5.986], [8.718, 3.582, 11.006], [0.703, 9.109, 5.909], [3.889, 8.702, 14.38], [2.488, 3.937, 11.677], [5.311, 0.106, 9.967], [10.112, 3.799, 6.06], [4.044, 3.03, 9.544], [3.549, 6.762, 9.016], [1.507, 2.741, 7.665], [5.045, 6.85, 9.58], [9.208, 0.594, 11.389], [3.693, 9.821, 13.2], [2.679, 8.079, 9.505], [8.799, 8.563, 16.105], [3.1, 8.553, 17.859], [10.151, 0.569, 20.44], [8.403, 9.953, 20.153], [8.519, 0.567, 16.267], [6.651, 9.631, 21.965], [8.402, 7.23, 19.961], [8.399, 1.98, 19.953], [10.148, 4.578, 16.738], [4.687, 6.499, 16.191], [2.923, 3.313, 17.781], [4.9, 8.484, 21.542], [10.153, 5.965, 18.318], [10.149, 0.714, 18.278], [1.4, 8.485, 21.546], [1.4, 4.707, 20.155], [6.789, 1.698, 11.674], [4.9, 9.954, 20.15], [8.4, 3.231, 21.539], [10.179, 3.248, 18.228], [8.401, 4.705, 20.153], [6.946, 8.596, 17.894], [8.536, 7.286, 17.822], [3.152, 1.938, 21.909], [3.155, 7.19, 21.918], [1.433, 5.729, 16.458], [6.65, 5.818, 20.444], [3.074, 0.788, 18.344], [10.281, 9.838, 16.708], [3.343, 3.977, 14.776], [4.898, 4.706, 20.154], [6.647, 7.19, 21.913], [6.65, 1.939, 21.907], [3.227, 6.1, 18.341], [0.843, 3.092, 15.956], [4.897, 7.231, 19.958], [1.312, 8.607, 16.121], [4.898, 1.98, 19.953], [10.147, 1.937, 21.912], [1.4, 9.955, 20.152], [3.15, 0.569, 20.438], [1.397, 7.233, 19.963], [1.413, 0.636, 16.304], [8.465, 1.961, 17.782], [8.402, 8.483, 21.544], [3.389, 4.897, 16.558], [3.149, 9.631, 21.966], [1.397, 1.982, 19.956], [4.899, 3.231, 21.539], [10.152, 9.63, 21.969], [10.148, 7.188, 21.921], [1.472, 7.302, 17.798], [10.15, 5.821, 20.447], [1.348, 2.063, 17.83], [1.399, 3.233, 21.541], [6.652, 0.568, 20.438], [3.149, 5.821, 20.446], [6.989, 9.623, 16.171], [4.08, 1.212, 15.986], [5.209, 3.797, 16.97], [6.576, 1.188, 18.103], [5.364, 7.126, 13.725], [4.964, 7.622, 17.854], [4.663, 2.017, 17.746], [6.65, 4.379, 21.967], [6.704, 6.105, 18.207], [10.246, 8.504, 18.19], [5.043, 9.391, 16.687], [3.976, 5.905, 12.563], [10.15, 4.378, 21.969], [3.109, 9.795, 16.177], [3.148, 4.379, 21.969], [10.333, 0.863, 9.209], [6.24, 7.387, 11.968], [6.731, 4.992, 16.267], [2.633, 0.337, 13.883], [2.462, 2.158, 14.859], [8.267, 7.298, 14.808], [4.672, 4.373, 13.527], [6.684, 8.36, 14.672]]}, "structure_after_r2SCAN": {"cell_angstrom": [10.5, 10.5, 27.0], "elements": "O Si O O O O Si O O O Si O O Si O O Si Si Si O O Si O O O Si Si O Si O O O Si O O Si Si O O Si O Si O Si O O O O Si Si O O Si O O Si O O Si O O O O O O O Si O O O Si O O O Hf O O O O O Hf O O Hf O O Hf O O O Hf O O O Hf O O O Hf O Hf O O O O O O O O O O O Hf O O Hf Hf Hf O O Hf O O Hf Hf Hf Hf Hf Hf Hf O O O Hf Hf Hf O O O O O O Hf O O O In O In Li Li O", "tags": "01001000101100110111010010110011010010011000100000010010000101110110111111221222111211221221211221211122211212222211212222212122211111112111121211111111", "positions_angstrom": [[7.891, 5.193, 6.17], [8.316, 1.93, 11.008], [6.822, 0.282, 7.899], [1.609, 0.13, 7.85], [1.977, 1.708, 10.079], [0.536, 1.276, 5.728], [8.693, 3.921, 6.834], [8.406, 7.182, 7.871], [3.424, 8.756, 11.649], [0.491, 7.145, 7.763], [8.634, 4.867, 9.901], [8.126, 1.739, 9.464], [2.058, 3.404, 5.22], [9.74, 7.282, 8.809], [9.779, 6.071, 9.919], [6.842, 8.58, 9.717], [4.563, 2.6, 8.108], [2.072, 8.232, 10.96], [2.796, 5.47, 11.486], [7.276, 5.734, 10.101], [5.439, 8.671, 7.603], [10.156, 10.13, 10.309], [3.94, 5.146, 5.081], [1.858, 6.798, 5.49], [2.974, 5.452, 9.859], [4.308, 0.776, 5.779], [6.383, 7.115, 10.352], [0.937, 9.417, 11.066], [6.03, 9.64, 8.753], [7.02, 7.79, 5.697], [5.287, 10.243, 12.616], [4.178, 1.853, 11.73], [7.302, 1.797, 8.165], [9.628, 8.775, 9.518], [4.41, 7.724, 5.335], [0.564, 7.515, 6.167], [5.445, 0.817, 11.421], [9.622, 7.086, 5.539], [4.414, 2.258, 5.031], [3.095, 2.633, 10.774], [9.033, 5.396, 15.761], [1.221, 1.483, 8.652], [6.127, 2.892, 8.206], [3.434, 6.524, 5.817], [6.484, 4.995, 13.958], [3.928, 3.719, 7.154], [5.436, 10.142, 5.422], [4.317, 1.161, 7.371], [8.194, 6.815, 6.29], [3.628, 3.622, 5.565], [8.135, 2.38, 6.881], [1.743, 6.76, 11.664], [0.884, 2.815, 6.149], [3.536, 6.479, 7.427], [8.604, 2.877, 16.183], [1.424, 10.497, 6.228], [8.848, 4.271, 8.394], [2.868, 0.084, 5.492], [5.616, 8.594, 5.986], [8.744, 3.575, 10.999], [0.703, 9.109, 5.909], [4.105, 8.425, 14.186], [2.411, 3.842, 11.625], [5.31, 0.138, 9.923], [10.112, 3.799, 6.06], [4.045, 2.999, 9.548], [3.52, 6.708, 9.007], [1.507, 2.741, 7.665], [5.011, 6.864, 9.559], [9.257, 0.589, 11.392], [3.86, 9.516, 12.996], [2.549, 7.964, 9.42], [9.092, 7.974, 15.809], [3.427, 7.911, 17.674], [10.496, -0.121, 20.073], [8.748, 9.263, 19.786], [8.909, -0.02, 15.932], [6.996, 8.941, 21.598], [8.747, 6.539, 19.594], [8.744, 1.29, 19.587], [10.494, 3.971, 16.358], [4.884, 6.022, 15.802], [3.286, 2.675, 17.442], [5.245, 7.794, 21.175], [10.478, 5.31, 17.949], [10.49, 0.079, 17.943], [1.745, 7.795, 21.179], [1.745, 4.017, 19.789], [6.832, 1.678, 11.67], [5.245, 9.264, 19.784], [8.745, 2.54, 21.173], [10.518, 2.623, 17.852], [8.746, 4.014, 19.787], [7.29, 7.968, 17.649], [8.863, 6.648, 17.451], [3.497, 1.248, 21.542], [3.5, 6.499, 21.551], [1.783, 5.108, 16.116], [6.996, 5.128, 20.078], [3.433, 0.119, 17.95], [10.613, 9.198, 16.386], [3.726, 3.469, 14.425], [5.243, 4.016, 19.788], [6.992, 6.5, 21.546], [6.995, 1.248, 21.541], [3.584, 5.445, 17.994], [1.217, 2.506, 15.609], [5.242, 6.541, 19.591], [1.691, 7.995, 15.858], [5.243, 1.29, 19.587], [10.492, 1.247, 21.546], [1.745, 9.265, 19.786], [3.495, -0.121, 20.072], [1.742, 6.543, 19.596], [1.712, 0.024, 16.007], [8.829, 1.348, 17.417], [8.747, 7.793, 21.177], [3.734, 4.296, 16.224], [3.494, 8.941, 21.599], [1.742, 1.292, 19.589], [5.244, 2.54, 21.173], [10.497, 8.94, 21.602], [10.493, 6.498, 21.555], [1.808, 6.661, 17.464], [10.495, 5.13, 20.081], [1.681, 1.456, 17.471], [1.744, 2.543, 21.175], [6.997, -0.123, 20.071], [3.494, 5.131, 20.08], [7.303, 9.112, 16.004], [4.39, 0.649, 15.618], [5.573, 3.198, 16.605], [6.929, 0.522, 17.662], [5.488, 6.708, 13.685], [5.307, 7.013, 17.542], [5.015, 1.419, 17.361], [6.995, 3.689, 21.6], [7.031, 5.46, 17.783], [10.573, 7.852, 17.86], [5.359, 8.85, 16.54], [4.037, 5.673, 12.492], [10.495, 3.688, 21.603], [3.412, 9.254, 16.104], [3.493, 3.689, 21.602], [10.349, 0.846, 9.227], [6.25, 7.267, 11.933], [7.11, 4.349, 15.838], [2.669, 0.007, 13.394], [2.816, 1.674, 14.475], [8.516, 6.785, 14.448], [4.965, 3.966, 13.136], [6.908, 7.872, 14.53]]}, "run_times": ["melt and quench of 2 cells with the learned potential PET-MAD, 64 runs (152 atoms): 3,425 to 6,943 s each on 4 vCPUs (AMD EPYC, Intel Xeon).", "r²SCAN relaxation, 128 runs (152 atoms): 103 to 882 s each on 16 vCPUs (AMD EPYC, Intel Xeon).", "HSE06 single point, 4 runs (152 atoms): 341 to 690 s each on 16 vCPUs (AMD EPYC, Intel Xeon)."]}